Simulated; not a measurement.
{"formula": "CrP3O9", "space_group": "Cc", "property": "a calculation that gave no result", "of": {"calculation": "a search for hops in a learned potential", "settings": {"ion": "Cr", "by": "interstitial"}}, "method": {"name": "a search for hops in a learned potential, for the crystal as relaxed in r²SCAN+U (U = 1 eV on Cr)", "program": "UPET 0.3.1, and the DFT code"}, "notes": ["The remaining notes are on the crystal's structure and ground state.", "In our tests on oxides, the gap in r²SCAN with a U missed measured ones by 0.5 eV on average, and was about as often too wide as too narrow.", "r²SCAN+U can choose the wrong magnetic order, or give one to a crystal that really has none."], "caution": "The crystal's structure or ground state is in some doubt; see the notes after the results.", "structure": {"cell": {"a": 13.064, "b": 6.427, "c": 9.369, "beta": 126.55}, "sites": [["Cr", "4a", 0, 0.239, 0], ["P", "4a", 0.1358, 0.102, 0.8216], ["P", "4a", 0.2429, 0.4499, 0.7365], ["P", "4a", 0.362, 0.0861, 0.6758], ["O", "4a", 0.0269, 0.1155, 0.8329], ["O", "4a", 0.1181, 0.0358, 0.181], ["O", "4a", 0.1518, 0.4074, 0.0893], ["O", "4a", 0.1664, 0.3284, 0.7918], ["O", "4a", 0.265, 0.05, 0.007], ["O", "4a", 0.2779, 0.2827, 0.647], ["O", "4a", 0.3577, 0.4608, 0.4023], ["O", "4a", 0.3962, 0.029, 0.3368], ["O", "4a", 0.4682, 0.1509, 0.6683]], "relaxed_in": "r²SCAN+U (U = 1 eV on Cr)", "starting_structure": "a calculated one from the Materials Project"}, "ground_state": {"method": "r²SCAN+U", "program": "dft", "energy_above_hull_meV_per_atom": 9, "magnetic_order": "ferromagnetic", "kind_of_order_is_decided_in_this_method": false}, "notes_on_the_results": {"notes": ["No barrier is given for interstitial Cr, since the search in the learned potential failed to reach the saddle of a hop that may decide the barrier. So DFT had no sound path to calculate. The search ran in the learned potential PET-OMat, in a supercell of 78 atoms that repeats every 9.4 Å, with the crystal's lattice held. The interstitial and its saddles were then relaxed again in a cell of 312 atoms (15.2 Å), whose energies are given. The potential has no notion of charge. The interstitial can rest in several forms. Form A is at (0.00, 0.25, 0.49), with 4 O at 2.05 to 2.09 Å and 4 P at 2.79 to 3.15 Å (3 atoms of O have moved up to 1.1 Å). Form B, which is 0.23 eV higher, is at (0.45, 0.21, 0.05), with 4 O at 2.07 to 2.23 Å, 3 more O at 2.50 Å, 4 P at 2.72 to 3.18 Å and 2 Cr at 3.02 to 3.52 Å (2 atoms of O have moved up to 1.1 Å). Form C, which is 0.25 eV higher, is at (0.04, 0.20, 0.43), with 4 O at 2.06 to 2.30 Å, 3 more O at 2.42 to 2.48 Å and 2 P at 2.71 to 2.89 Å (1 atom of O has moved 1.1 Å). Form D, which is 0.45 eV higher, is at (0.87, 0.14, 0.61), with 4 O at 2.04 to 2.09 Å, 2 more O at 2.59 to 2.73 Å, 4 P at 2.76 to 3.00 Å and 1 Cr at 3.04 Å (2 atoms of O have moved up to 1.1 Å). Energies are counted from the interstitial's lowest form. The interstitial's lowest hops are one from form A to form C, of 0.96 Å, with its saddle at 0.29 eV; one from form C to form D, of 4.54 Å, at 1.23 eV; one from form D to form D, of 5.51 Å along ⟨212⟩, at 1.67 eV; one from form A to form D, of 3.82 Å, at 1.72 eV; one from form C to form D, of 3.30 Å along ⟨122⟩, at 1.72 eV. Of 80 candidate hops, 32 were followed to a saddle, and 8 of those proved to be several hops in a row. As the potential relaxes them, without DFT, the hops that it followed to a saddle cross the crystal along [101] at 1.67 eV, which is at best an upper limit. That figure doesn't count as a value. Halfway along, and roughly relaxed by the potential in the smaller cell, 2 hops whose saddles weren't reached lie at 0.95 eV and 2.18 eV. The search broke down there, so that is no result. Their bands had their highest images at 0.80 eV and 3.93 eV when given up, which is no result either. Every barrier, place, length and energy here, but the perfect crystal's, comes from structures that the learned potential relaxed and DFT didn't. Fixed settings of the search for hops, unless a run says otherwise: BFGS relaxes the defect's forms to 0.015 eV/Å or for 150 steps, whichever comes first. Each hop is first relaxed halfway along, in up to 5 of the roomiest ways past the atoms in between. Only hops that may bear on a barrier, and a few more, get a band, by one of those ways. Another way gets one only if its middle lies below that band's top, so a lower way can be missed. A band starts with 5 to 9 images between its ends, and has springs of 1 eV/Å² and the improved tangent. FIRE moves it to 0.3 eV/Å or for 25 steps, and then, with its top image climbing and looser limits for the others, to 0.04 eV/Å or for 80 steps. A band that passes a resting place is split there. A top image that hasn't settled is then moved on its own, by BFGS. A hop is given up if its ends relax to other places, if over 0.12 eV/Å is left on its top image, or if an atom jumps over 2.2 Å between images. In a larger cell BFGS relaxes each form and saddle to 0.01 eV/Å or for 110 steps, with a saddle kept from moving along its unstable mode, or along its band if none is found. It counts as lost there if its fastest atom's distance to one of its 4 nearest neighbours changes by over 0.3 Å. Any band still running 120 minutes into the search is stopped, and so is any relaxation at 180 minutes. Fixed settings of the denser bands in PET-OMat: up to 12 hops that still have no saddle, and may decide the easiest path or the barrier that was asked for, get such bands from two starts, and keep the lower. Those have 7 to 35 images between their ends, whatever number the run has set, and springs of 5 eV/Å². FIRE moves them whole for up to 250 steps, and only then do their top images climb, by BFGS. They are given up 220 minutes into the search, and in this potential the search's other two limits on time are 180 minutes longer than usual. Within one search, any second potential only recalculates the energies, with no atom moved, and its figures aren't given here.", "The remaining notes are on the crystal's structure and ground state.", "The crystal lies 9 meV per atom above another structure of this formula, a measured one (COD 2106239) in space group P2_1/c.", "The magnetic order is undecided, since the lowest states are too close to rank with confidence.", "The gap depends on the order: in r²SCAN+U and on the same k-points, another state, with opposed spins and no net moment, has a gap that is 0.20 eV wider."]}, "run_times": {"this_calculation": ["The learned potential PET-OMat, relaxations and nudged elastic bands for an interstitial's hops, then single points of the smaller cell in MACE-MPA-0 (79 atoms, at least 32 paths, minima and saddles relaxed again with 313 atoms): 4.1 h on 16 vCPUs (Intel Xeon)."]}}